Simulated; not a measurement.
{"formula": "MgSn2Sb2", "space_group": "Cmc2_1", "property": "optical response and colour of a metal", "method": {"name": "r²SCAN+rVV10", "program": "dft", "known_error": "In our tests on 21 metals, its reflectance near 633 nm missed the measured one by 4 percentage points in the median, but by 19 to 28 in copper, TiN and AuAl₂, and in an earlier test by 38 in VN."}, "notes": ["The spectrum is that of independent particles, without local fields or spin–orbit coupling. The free electrons' damping isn't calculated, but taken as 0.1 eV. The transitions between bands are smeared by 0.1 eV, and their lifetimes, which would smooth peaks and dips, are left out.", "A reflectance is a flat surface's at normal incidence, and the colour is that of its mirror reflection in daylight. They and ε are means over polarisations. The film is free-standing and has that mean ε, and the sunlight is AM1.5G. The sphere is far smaller than the wavelength, and a value for a range is a mean over photon energy.", "The lowest plasmon is taken as the first energy at which ε₁ rises through zero with an ε₂ under 2, or under 5 if that zero is sharp. The strongest peak of energy loss can lie far higher. Over 8 eV ε₁ often grazes zero, so the plasmon can be many eV wide, and another zero could have counted. Its energy hasn't been tested against measurement."], "structure": {"cell": {"a": 4.639, "b": 17.506, "c": 7.01}, "sites": [["Mg", "4a", 0, 0.0947, 0], ["Sn", "4a", 0, 0.3078, 0.1719], ["Sn", "4a", 0, 0.4712, 0.803], ["Sb", "4a", 0, 0.0714, 0.5908], ["Sb", "4a", 0, 0.3151, 0.6052]], "relaxed_in": "r²SCAN+rVV10", "starting_structure": "a calculated one from the Open Quantum Materials Database"}, "values": {"unscreened_plasma_energy_of_free_electrons_eV": 2.89, "least_unscreened_plasma_energy_over_polarisations_eV": 1.79, "polarisation_of_plasmon_and_onset": "along a", "lowest_plasmon_eV": 13.93, "interband_onset_eV": null, "reflectance_percent": {"450 nm": 68, "550 nm": 66, "633 nm": 65, "650 nm": 65}, "permittivity_at_633_nm": {"ε1": -2.8, "ε2": 36}, "interband_ε2": {"0.5 eV": 43, "0.75 eV": 79, "1 eV": 69, "1.25 eV": 54, "1.5 eV": 40, "2 eV": 35, "3 eV": 19, "5 eV": 4.4}, "plasmonic_quality_−ε1/ε2_at_633_nm": 0.08, "colour_CIELAB": {"L*": 85, "a*": -1, "b*": -2, "C*": 2}, "sunlight_absorbed_by_an_opaque_piece_percent": 33, "daylight_through_a_10_nm_film_percent": 11, "width_of_hyperbolic_range_eV": 0.0, "absorption_of_a_small_sphere_in_water_um2_per_um3": {"400 to 700 nm": 8.5, "700 to 1350 nm": 2.7}, "mean_interband_ε2_from_800_to_2500_nm": 61}, "ground_state": {"method": "r²SCAN+rVV10", "program": "dft", "energy_above_hull_meV_per_atom": 140, "magnetic_order": "none"}, "notes_on_the_results": {"notes": ["The free electrons' plasma energy is 2.89 eV (3.3 along a, 3.3 along b and 1.8 along c). The plasmon is given for light polarised along a, where the crystal conducts best. That polarisation's ε₁ first rises through zero at 0.29 eV, but with an ε₂ of 61 that is too damped to count as a plasmon. The lowest zero that is sharp, or has little loss, is the plasmon at 13.93 eV.", "Up to 8 eV, the mean ε₂ of the transitions between bands has a local peak of 79 at 0.8 eV. For light polarised along a, the ε₂ of the transitions between bands is already over 1 at 0.3 eV, the lowest energy that is looked at, so no onset is given. A clear window, in which it stays under 1 just above the plasmon, is looked for only where the plasmon lies under 5 eV.", "At 633 nm, by axis, ε is −15 + 32i along a, −5.5 + 39i along b and 13 + 35i along c. Depending on the polarisation, it reflects 70% along a, 66% along b and 59% along c, a contrast of 12 points by the unrounded values.", "The absorption of a small sphere of it in water has no strong, clear peak between 0.5 and 5 eV, but rises to 81 μm² per μm³ by 5 eV. The sphere's plasmon needs ε₁ near −3.5 and a small ε₂.", "From 1.02 eV to 2.34 eV, ε₁ is negative for one polarisation and positive for another, and that is the widest of several such stretches. But to count as hyperbolic it has to be larger in size than ε₂ in both, and no such range is 0.05 eV wide. Within that stretch it comes nearest at 1.48 eV, where ε is −28 + 49i along a, 10 + 41i along b and 18 + 31i along c."]}, "run_times": {"this_property": ["r²SCAN+rVV10 single point with independent-particle optics (10 atoms, 240 k-points, 78 empty bands): 7.8 min on 16 vCPUs (AMD EPYC)."]}}